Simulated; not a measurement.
{"formula": "Mg2RhGe", "space_group": "R3m", "property": "Bader charges", "method": {"name": "r²SCAN, with Bader's analysis of the density", "program": "our DFT code", "known_error": "In our tests on over 100 crystals, our DFT code's and VASP's mean charges of an element differed by 0.01 e in the median, and by about 0.3 e at most, in perchlorates, where our DFT code's match a calculation with all the electrons."}, "notes": ["A Bader charge is not an oxidation state: in a salt it's usually smaller, and in an alloy it also counts how the atoms share the space.", "Our own script averages the atoms' charges, and gives any maximum of the density on a bond between two like atoms of a non-metal or metalloid to those atoms.", "Electrons between the atoms, as in an electride, count as an atom's unless the density has a maximum there."], "caution": "The crystal's structure or ground state is in some doubt; see the notes after the results.", "values": {"mean_charges_e": {"Mg": 1.53, "Rh": -2.03, "Ge": -1.03}, "mean_basin_volumes_Å3": {"Mg": 6.8, "Rh": 31.2, "Ge": 26.0}}, "structure": {"cell": {"a": 4.271, "c": 13.457}, "sites": [["Mg", "3a", 0, 0, 0], ["Mg", "3a", 0, 0, 0.2148], ["Rh", "3a", 0, 0, 0.4236], ["Ge", "3a", 0, 0, 0.7752]], "relaxed_in": "r²SCAN", "starting_structure": "a calculated one from the Alexandria database"}, "ground_state": {"method": "r²SCAN", "program": "our DFT code", "energy_above_hull_meV_per_atom": 84, "magnetic_order": "none"}, "notes_on_the_results": {"notes": ["The remaining notes are on the crystal's structure and ground state.", "The crystal lies 84 meV per atom above another structure of this formula, one from OQMD in space group P6_3/mmc."]}, "run_times": {"this_property": ["Our DFT code, r²SCAN single point with Bader charges (4 atoms, 3,125 k-points): 49 s on 4 vCPUs (Intel Xeon)."]}}